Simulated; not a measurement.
{"formula": "BaSc2Si3O10", "space_group": "P2_1/m", "property": "shifts of the vibrations at Γ with pressure", "method": {"name": "harmonic modes at Γ, from force constants by perturbation theory in r²SCAN, in cells with 2% less and more volume, with the shape and atoms relaxed", "program": "The DFT code, with our own scripts for the modes and their slopes", "known_error": "In our tests on 14 insulators without moments, half of 62 measured slopes, all under 10 cm⁻¹ per GPa, were met within 0.4, and nine in ten within 1.1."}, "notes": ["A Grüneisen parameter is −d ln ν/d ln V, and a slope is that times the frequency over the bulk modulus, both at zero pressure and 0 K.", "In our tests, two codes' Grüneisen parameters differed by up to 0.15 for lines above 170 cm⁻¹, and mostly by up to 0.4 for those from 90 to 150, and none under 90 was compared. For a line near 90 cm⁻¹ that pressure softens fast, they were −5.9 and −4.4.", "Polar modes are taken at their transverse frequencies.", "The cell's angles change too, so the axes' changes needn't add up to the volume's.", "The remaining notes are on the crystal's structure and ground state.", "The gap in r²SCAN is typically 20 to 30% too narrow, by our tests."], "values": {"highest_mode_slope_cm-1_per_GPa": 3.5, "highest_mode_gruneisen_parameter": 0.37, "least_gruneisen_parameter_of_modes_from_50_cm-1": -1.4, "modes": [{"frequency_cm-1": 81, "symmetry": "Ag", "allowed_in": "Raman", "gruneisen_parameter": 0.7, "slope_cm-1_per_GPa": 0.5, "kinetic_energy_and_motion": "Ba 92%"}, {"frequency_cm-1": 85, "symmetry": "Au", "allowed_in": "infrared", "gruneisen_parameter": 0.9, "slope_cm-1_per_GPa": 0.7, "kinetic_energy_and_motion": "O 41%, Ba 27%, Sc 19%"}, {"frequency_cm-1": 91, "symmetry": "Ag", "allowed_in": "Raman", "gruneisen_parameter": 1.5, "slope_cm-1_per_GPa": 1.2, "kinetic_energy_and_motion": "Ba 76%"}, {"frequency_cm-1": 92, "symmetry": "Bg", "allowed_in": "Raman", "gruneisen_parameter": 1.3, "slope_cm-1_per_GPa": 1.1, "kinetic_energy_and_motion": "Ba 86%"}, {"frequency_cm-1": 104, "symmetry": "Bu", "allowed_in": "infrared", "gruneisen_parameter": 0.8, "slope_cm-1_per_GPa": 0.7, "kinetic_energy_and_motion": "Ba 69%, O 18%"}, {"frequency_cm-1": 106, "symmetry": "Au", "allowed_in": "infrared", "gruneisen_parameter": 2.5, "slope_cm-1_per_GPa": 2.3, "kinetic_energy_and_motion": "O 53%, Sc 20%"}, {"frequency_cm-1": 121, "symmetry": "Au", "allowed_in": "infrared", "gruneisen_parameter": 0.8, "slope_cm-1_per_GPa": 0.8, "kinetic_energy_and_motion": "O 41%, Sc 25%, Ba 23%"}, {"frequency_cm-1": 127, "symmetry": "Bu", "allowed_in": "infrared", "gruneisen_parameter": 1.9, "slope_cm-1_per_GPa": 2.1, "kinetic_energy_and_motion": "Ba 58%, O 25%"}, {"frequency_cm-1": 131, "symmetry": "Ag", "allowed_in": "Raman", "gruneisen_parameter": -1.4, "slope_cm-1_per_GPa": -1.6, "kinetic_energy_and_motion": "O 63%, Sc 21%, Si 15%; bends Si₃O₁₀ groups"}, {"frequency_cm-1": 137, "symmetry": "Bg", "allowed_in": "Raman", "gruneisen_parameter": 0.7, "slope_cm-1_per_GPa": 0.9, "kinetic_energy_and_motion": "O 87%; bends Si₃O₁₀ groups"}, {"frequency_cm-1": 149, "symmetry": "Au", "allowed_in": "infrared", "gruneisen_parameter": 1.6, "slope_cm-1_per_GPa": 2.1, "kinetic_energy_and_motion": "O 61%, Sc 20%"}, {"frequency_cm-1": 151, "symmetry": "Ag", "allowed_in": "Raman", "gruneisen_parameter": 0.5, "slope_cm-1_per_GPa": 0.6, "kinetic_energy_and_motion": "O 44%, Ba 22%, Si 21%"}, {"frequency_cm-1": 152, "symmetry": "Bg", "allowed_in": "Raman", "gruneisen_parameter": 0.1, "slope_cm-1_per_GPa": 0.2, "kinetic_energy_and_motion": "O 71%, Sc 15%"}, {"frequency_cm-1": 161, "symmetry": "Bg", "allowed_in": "Raman", "gruneisen_parameter": 0.6, "slope_cm-1_per_GPa": 0.8, "kinetic_energy_and_motion": "O 59%, Si 35%"}, {"frequency_cm-1": 172, "symmetry": "Ag", "allowed_in": "Raman", "gruneisen_parameter": 0.11, "slope_cm-1_per_GPa": 0.2, "kinetic_energy_and_motion": "O 81%"}, {"frequency_cm-1": 173, "symmetry": "Bu", "allowed_in": "infrared", "gruneisen_parameter": 0.51, "slope_cm-1_per_GPa": 0.8, "kinetic_energy_and_motion": "O 62%, Sc 20%; bends Si₃O₁₀ groups"}, {"frequency_cm-1": 184, "symmetry": "Bg", "allowed_in": "Raman", "gruneisen_parameter": 0.51, "slope_cm-1_per_GPa": 0.8, "kinetic_energy_and_motion": "O 42%, Sc 41%"}, {"frequency_cm-1": 187, "symmetry": "Bu", "allowed_in": "infrared", "gruneisen_parameter": 1.11, "slope_cm-1_per_GPa": 1.8, "kinetic_energy_and_motion": "O 72%, Sc 18%; bends Si₃O₁₀ groups"}, {"frequency_cm-1": 192, "symmetry": "Ag", "allowed_in": "Raman", "gruneisen_parameter": 0.76, "slope_cm-1_per_GPa": 1.3, "kinetic_energy_and_motion": "O 67%"}, {"frequency_cm-1": 219, "symmetry": "Bu", "allowed_in": "infrared", "gruneisen_parameter": 0.49, "slope_cm-1_per_GPa": 0.9, "kinetic_energy_and_motion": "O 80%, Si 15%; bends Si₃O₁₀ groups"}, {"frequency_cm-1": 224, "symmetry": "Bg", "allowed_in": "Raman", "gruneisen_parameter": 0.43, "slope_cm-1_per_GPa": 0.8, "kinetic_energy_and_motion": "Sc 61%, O 20%, Si 18%"}, {"frequency_cm-1": 238, "symmetry": "Bg", "allowed_in": "Raman", "gruneisen_parameter": 0.63, "slope_cm-1_per_GPa": 1.3, "kinetic_energy_and_motion": "O 45%, Sc 44%"}, {"frequency_cm-1": 240, "symmetry": "Ag", "allowed_in": "Raman", "gruneisen_parameter": 0.21, "slope_cm-1_per_GPa": 0.4, "kinetic_energy_and_motion": "O 63%, Si 23%"}, {"frequency_cm-1": 245, "symmetry": "Au", "allowed_in": "infrared", "gruneisen_parameter": 0.66, "slope_cm-1_per_GPa": 1.4, "kinetic_energy_and_motion": "O 64%, Sc 30%"}, {"frequency_cm-1": 251, "symmetry": "Au", "allowed_in": "infrared", "gruneisen_parameter": 0.76, "slope_cm-1_per_GPa": 1.7, "kinetic_energy_and_motion": "O 51%, Sc 40%"}, {"frequency_cm-1": 251, "symmetry": "Ag", "allowed_in": "Raman", "gruneisen_parameter": 0.96, "slope_cm-1_per_GPa": 2.1, "kinetic_energy_and_motion": "O 60%, Sc 35%"}, {"frequency_cm-1": 259, "symmetry": "Bu", "allowed_in": "infrared", "gruneisen_parameter": 0.47, "slope_cm-1_per_GPa": 1.1, "kinetic_energy_and_motion": "O 87%"}, {"frequency_cm-1": 260, "symmetry": "Bg", "allowed_in": "Raman", "gruneisen_parameter": 1.42, "slope_cm-1_per_GPa": 3.2, "kinetic_energy_and_motion": "O 55%, Sc 37%"}, {"frequency_cm-1": 274, "symmetry": "Ag", "allowed_in": "Raman", "gruneisen_parameter": 1.37, "slope_cm-1_per_GPa": 3.3, "kinetic_energy_and_motion": "O 55%, Sc 33%; bends Si₃O₁₀ groups"}, {"frequency_cm-1": 277, "symmetry": "Bu", "allowed_in": "infrared", "gruneisen_parameter": 0.98, "slope_cm-1_per_GPa": 2.4, "kinetic_energy_and_motion": "O 58%, Sc 36%"}, {"frequency_cm-1": 287, "symmetry": "Ag", "allowed_in": "Raman", "gruneisen_parameter": 0.98, "slope_cm-1_per_GPa": 2.4, "kinetic_energy_and_motion": "Sc 45%, O 43%"}, {"frequency_cm-1": 287, "symmetry": "Au", "allowed_in": "infrared", "gruneisen_parameter": 1.35, "slope_cm-1_per_GPa": 3.4, "kinetic_energy_and_motion": "O 76%; bends Si₃O₁₀ groups"}, {"frequency_cm-1": 293, "symmetry": "Au", "allowed_in": "infrared", "gruneisen_parameter": 0.09, "slope_cm-1_per_GPa": 0.2, "kinetic_energy_and_motion": "O 54%, Sc 33%"}, {"frequency_cm-1": 295, "symmetry": "Bg", "allowed_in": "Raman", "gruneisen_parameter": 1.64, "slope_cm-1_per_GPa": 4.2, "kinetic_energy_and_motion": "O 62%, Sc 31%; bends Si₃O₁₀ groups"}, {"frequency_cm-1": 306, "symmetry": "Bu", "allowed_in": "infrared", "gruneisen_parameter": 0.82, "slope_cm-1_per_GPa": 2.2, "kinetic_energy_and_motion": "O 51%, Si 27%, Sc 22%; bends Si₃O₁₀ groups"}, {"frequency_cm-1": 326, "symmetry": "Ag", "allowed_in": "Raman", "gruneisen_parameter": 1.19, "slope_cm-1_per_GPa": 3.4, "kinetic_energy_and_motion": "Sc 54%, O 38%"}, {"frequency_cm-1": 328, "symmetry": "Au", "allowed_in": "infrared", "gruneisen_parameter": 1.18, "slope_cm-1_per_GPa": 3.4, "kinetic_energy_and_motion": "O 60%, Sc 35%; stretches Sc–O"}, {"frequency_cm-1": 331, "symmetry": "Bg", "allowed_in": "Raman", "gruneisen_parameter": 1.17, "slope_cm-1_per_GPa": 3.4, "kinetic_energy_and_motion": "O 92%; bends Si₃O₁₀ groups"}, {"frequency_cm-1": 338, "symmetry": "Bu", "allowed_in": "infrared", "gruneisen_parameter": 0.8, "slope_cm-1_per_GPa": 2.4, "kinetic_energy_and_motion": "O 51%, Sc 38%"}, {"frequency_cm-1": 342, "symmetry": "Au", "allowed_in": "infrared", "gruneisen_parameter": 1.55, "slope_cm-1_per_GPa": 4.6, "kinetic_energy_and_motion": "O 85%; bends Si₃O₁₀ groups"}, {"frequency_cm-1": 350, "symmetry": "Bu", "allowed_in": "infrared", "gruneisen_parameter": 0.9, "slope_cm-1_per_GPa": 2.7, "kinetic_energy_and_motion": "O 75%, Sc 15%; bends Si₃O₁₀ groups"}, {"frequency_cm-1": 358, "symmetry": "Ag", "allowed_in": "Raman", "gruneisen_parameter": 1.06, "slope_cm-1_per_GPa": 3.3, "kinetic_energy_and_motion": "O 81%; bends Si₃O₁₀ groups"}, {"frequency_cm-1": 361, "symmetry": "Bu", "allowed_in": "infrared", "gruneisen_parameter": 0.24, "slope_cm-1_per_GPa": 0.8, "kinetic_energy_and_motion": "O 64%, Sc 23%; bends Si₃O₁₀ groups"}, {"frequency_cm-1": 364, "symmetry": "Ag", "allowed_in": "Raman", "gruneisen_parameter": 0.42, "slope_cm-1_per_GPa": 1.3, "kinetic_energy_and_motion": "O 86%; bends Si₃O₁₀ groups"}, {"frequency_cm-1": 367, "symmetry": "Bg", "allowed_in": "Raman", "gruneisen_parameter": 1.47, "slope_cm-1_per_GPa": 4.7, "kinetic_energy_and_motion": "O 75%; bends Si₃O₁₀ groups"}, {"frequency_cm-1": 374, "symmetry": "Au", "allowed_in": "infrared", "gruneisen_parameter": 1.15, "slope_cm-1_per_GPa": 3.8, "kinetic_energy_and_motion": "O 86%; bends Si₃O₁₀ groups"}, {"frequency_cm-1": 375, "symmetry": "Bu", "allowed_in": "infrared", "gruneisen_parameter": 0.77, "slope_cm-1_per_GPa": 2.5, "kinetic_energy_and_motion": "O 68%, Sc 23%; bends Si₃O₁₀ groups"}, {"frequency_cm-1": 392, "symmetry": "Ag", "allowed_in": "Raman", "gruneisen_parameter": 1.25, "slope_cm-1_per_GPa": 4.2, "kinetic_energy_and_motion": "O 85%; bends Si₃O₁₀ groups"}, {"frequency_cm-1": 397, "symmetry": "Bg", "allowed_in": "Raman", "gruneisen_parameter": 1.29, "slope_cm-1_per_GPa": 4.5, "kinetic_energy_and_motion": "O 93%; bends Si₃O₁₀ groups"}, {"frequency_cm-1": 415, "symmetry": "Bg", "allowed_in": "Raman", "gruneisen_parameter": 1.04, "slope_cm-1_per_GPa": 3.8, "kinetic_energy_and_motion": "O 76%, Sc 17%; bends Si₃O₁₀ groups"}, {"frequency_cm-1": 420, "symmetry": "Au", "allowed_in": "infrared", "gruneisen_parameter": 1.11, "slope_cm-1_per_GPa": 4.0, "kinetic_energy_and_motion": "O 89%; bends Si₃O₁₀ groups"}, {"frequency_cm-1": 433, "symmetry": "Ag", "allowed_in": "Raman", "gruneisen_parameter": 0.84, "slope_cm-1_per_GPa": 3.1, "kinetic_energy_and_motion": "O 75%, Si 16%; bends Si₃O₁₀ groups"}, {"frequency_cm-1": 445, "symmetry": "Bu", "allowed_in": "infrared", "gruneisen_parameter": 0.73, "slope_cm-1_per_GPa": 2.8, "kinetic_energy_and_motion": "O 66%, Si 27%; bends Si₃O₁₀ groups"}, {"frequency_cm-1": 465, "symmetry": "Au", "allowed_in": "infrared", "gruneisen_parameter": 0.67, "slope_cm-1_per_GPa": 2.7, "kinetic_energy_and_motion": "O 56%, Si 29%, Sc 15%; bends Si₃O₁₀ groups"}, {"frequency_cm-1": 469, "symmetry": "Bu", "allowed_in": "infrared", "gruneisen_parameter": 0.64, "slope_cm-1_per_GPa": 2.6, "kinetic_energy_and_motion": "O 68%, Si 20%; bends Si₃O₁₀ groups"}, {"frequency_cm-1": 469, "symmetry": "Bg", "allowed_in": "Raman", "gruneisen_parameter": 0.77, "slope_cm-1_per_GPa": 3.2, "kinetic_energy_and_motion": "O 79%, Si 18%; bends Si₃O₁₀ groups"}, {"frequency_cm-1": 469, "symmetry": "Au", "allowed_in": "infrared", "gruneisen_parameter": 0.75, "slope_cm-1_per_GPa": 3.0, "kinetic_energy_and_motion": "O 70%, Si 23%; bends Si₃O₁₀ groups"}, {"frequency_cm-1": 471, "symmetry": "Ag", "allowed_in": "Raman", "gruneisen_parameter": 0.32, "slope_cm-1_per_GPa": 1.3, "kinetic_energy_and_motion": "O 69%, Si 25%; bends Si₃O₁₀ groups"}, {"frequency_cm-1": 496, "symmetry": "Ag", "allowed_in": "Raman", "gruneisen_parameter": 0.46, "slope_cm-1_per_GPa": 2.0, "kinetic_energy_and_motion": "O 59%, Si 27%; bends Si₃O₁₀ groups"}, {"frequency_cm-1": 503, "symmetry": "Bu", "allowed_in": "infrared", "gruneisen_parameter": 0.32, "slope_cm-1_per_GPa": 1.4, "kinetic_energy_and_motion": "O 69%, Si 28%; bends Si₃O₁₀ groups"}, {"frequency_cm-1": 511, "symmetry": "Bg", "allowed_in": "Raman", "gruneisen_parameter": 0.41, "slope_cm-1_per_GPa": 1.8, "kinetic_energy_and_motion": "O 65%, Si 28%; bends Si₃O₁₀ groups"}, {"frequency_cm-1": 535, "symmetry": "Bu", "allowed_in": "infrared", "gruneisen_parameter": 0.65, "slope_cm-1_per_GPa": 3.0, "kinetic_energy_and_motion": "O 73%, Si 20%; bends Si₃O₁₀ groups"}, {"frequency_cm-1": 539, "symmetry": "Au", "allowed_in": "infrared", "gruneisen_parameter": 0.53, "slope_cm-1_per_GPa": 2.5, "kinetic_energy_and_motion": "O 69%, Si 27%; bends Si₃O₁₀ groups"}, {"frequency_cm-1": 545, "symmetry": "Bg", "allowed_in": "Raman", "gruneisen_parameter": 0.45, "slope_cm-1_per_GPa": 2.1, "kinetic_energy_and_motion": "O 74%, Si 21%; bends Si₃O₁₀ groups"}, {"frequency_cm-1": 547, "symmetry": "Au", "allowed_in": "infrared", "gruneisen_parameter": 0.97, "slope_cm-1_per_GPa": 4.6, "kinetic_energy_and_motion": "O 94%; bends Si₃O₁₀ groups"}, {"frequency_cm-1": 550, "symmetry": "Ag", "allowed_in": "Raman", "gruneisen_parameter": 0.45, "slope_cm-1_per_GPa": 2.1, "kinetic_energy_and_motion": "O 72%, Si 24%; bends Si₃O₁₀ groups"}, {"frequency_cm-1": 563, "symmetry": "Ag", "allowed_in": "Raman", "gruneisen_parameter": 0.43, "slope_cm-1_per_GPa": 2.1, "kinetic_energy_and_motion": "O 73%, Si 21%; bends Si₃O₁₀ groups"}, {"frequency_cm-1": 577, "symmetry": "Bu", "allowed_in": "infrared", "gruneisen_parameter": 0.6, "slope_cm-1_per_GPa": 3.0, "kinetic_energy_and_motion": "O 77%, Si 16%; bends Si₃O₁₀ groups"}, {"frequency_cm-1": 581, "symmetry": "Bg", "allowed_in": "Raman", "gruneisen_parameter": 0.95, "slope_cm-1_per_GPa": 4.8, "kinetic_energy_and_motion": "O 81%; bends Si₃O₁₀ groups"}, {"frequency_cm-1": 667, "symmetry": "Bu", "allowed_in": "infrared", "gruneisen_parameter": 0.59, "slope_cm-1_per_GPa": 3.4, "kinetic_energy_and_motion": "O 56%, Si 43%; stretches Si–O symmetrically"}, {"frequency_cm-1": 672, "symmetry": "Ag", "allowed_in": "Raman", "gruneisen_parameter": 0.55, "slope_cm-1_per_GPa": 3.2, "kinetic_energy_and_motion": "O 52%, Si 48%; stretches Si–O symmetrically"}, {"frequency_cm-1": 712, "symmetry": "Au", "allowed_in": "infrared", "gruneisen_parameter": 0.46, "slope_cm-1_per_GPa": 2.8, "kinetic_energy_and_motion": "Si 62%, O 38%; stretches Si–O"}, {"frequency_cm-1": 720, "symmetry": "Bg", "allowed_in": "Raman", "gruneisen_parameter": 0.49, "slope_cm-1_per_GPa": 3.1, "kinetic_energy_and_motion": "Si 62%, O 37%; stretches Si–O"}, {"frequency_cm-1": 840, "symmetry": "Au", "allowed_in": "infrared", "gruneisen_parameter": 0.64, "slope_cm-1_per_GPa": 4.7, "kinetic_energy_and_motion": "O 68%, Si 32%; stretches Si–O"}, {"frequency_cm-1": 843, "symmetry": "Bu", "allowed_in": "infrared", "gruneisen_parameter": 0.66, "slope_cm-1_per_GPa": 4.8, "kinetic_energy_and_motion": "O 72%, Si 27%; stretches Si–O"}, {"frequency_cm-1": 874, "symmetry": "Ag", "allowed_in": "Raman", "gruneisen_parameter": 0.72, "slope_cm-1_per_GPa": 5.5, "kinetic_energy_and_motion": "O 88%; stretches Si–O symmetrically"}, {"frequency_cm-1": 891, "symmetry": "Bg", "allowed_in": "Raman", "gruneisen_parameter": 0.57, "slope_cm-1_per_GPa": 4.4, "kinetic_energy_and_motion": "O 81%, Si 19%; stretches Si–O"}, {"frequency_cm-1": 892, "symmetry": "Bu", "allowed_in": "infrared", "gruneisen_parameter": 0.79, "slope_cm-1_per_GPa": 6.1, "kinetic_energy_and_motion": "O 71%, Si 29%; stretches Si–O"}, {"frequency_cm-1": 903, "symmetry": "Au", "allowed_in": "infrared", "gruneisen_parameter": 0.76, "slope_cm-1_per_GPa": 6.0, "kinetic_energy_and_motion": "O 71%, Si 29%; stretches Si–O"}, {"frequency_cm-1": 908, "symmetry": "Ag", "allowed_in": "Raman", "gruneisen_parameter": 0.72, "slope_cm-1_per_GPa": 5.7, "kinetic_energy_and_motion": "O 60%, Si 39%; stretches Si–O antisymmetrically"}, {"frequency_cm-1": 913, "symmetry": "Bg", "allowed_in": "Raman", "gruneisen_parameter": 0.78, "slope_cm-1_per_GPa": 6.2, "kinetic_energy_and_motion": "O 64%, Si 36%; stretches Si–O antisymmetrically"}, {"frequency_cm-1": 940, "symmetry": "Bu", "allowed_in": "infrared", "gruneisen_parameter": 0.99, "slope_cm-1_per_GPa": 8.1, "kinetic_energy_and_motion": "O 54%, Si 46%; stretches Si–O antisymmetrically"}, {"frequency_cm-1": 940, "symmetry": "Ag", "allowed_in": "Raman", "gruneisen_parameter": 0.99, "slope_cm-1_per_GPa": 8.1, "kinetic_energy_and_motion": "O 55%, Si 45%; stretches Si–O antisymmetrically"}, {"frequency_cm-1": 966, "symmetry": "Bu", "allowed_in": "infrared", "gruneisen_parameter": 0.74, "slope_cm-1_per_GPa": 6.2, "kinetic_energy_and_motion": "O 72%, Si 28%; stretches Si–O"}, {"frequency_cm-1": 969, "symmetry": "Ag", "allowed_in": "Raman", "gruneisen_parameter": 0.8, "slope_cm-1_per_GPa": 6.8, "kinetic_energy_and_motion": "O 67%, Si 32%; stretches Si–O"}, {"frequency_cm-1": 973, "symmetry": "Bg", "allowed_in": "Raman", "gruneisen_parameter": 0.72, "slope_cm-1_per_GPa": 6.1, "kinetic_energy_and_motion": "O 58%, Si 42%; stretches Si–O antisymmetrically"}, {"frequency_cm-1": 976, "symmetry": "Ag", "allowed_in": "Raman", "gruneisen_parameter": 0.62, "slope_cm-1_per_GPa": 5.3, "kinetic_energy_and_motion": "O 62%, Si 38%; stretches Si–O"}, {"frequency_cm-1": 1001, "symmetry": "Au", "allowed_in": "infrared", "gruneisen_parameter": 0.64, "slope_cm-1_per_GPa": 5.6, "kinetic_energy_and_motion": "O 61%, Si 39%; stretches Si–O antisymmetrically"}, {"frequency_cm-1": 1023, "symmetry": "Au", "allowed_in": "infrared", "gruneisen_parameter": 0.29, "slope_cm-1_per_GPa": 2.6, "kinetic_energy_and_motion": "O 78%, Si 22%; stretches Si–O antisymmetrically"}, {"frequency_cm-1": 1026, "symmetry": "Bu", "allowed_in": "infrared", "gruneisen_parameter": 0.41, "slope_cm-1_per_GPa": 3.7, "kinetic_energy_and_motion": "O 74%, Si 26%; stretches Si–O"}, {"frequency_cm-1": 1050, "symmetry": "Ag", "allowed_in": "Raman", "gruneisen_parameter": 0.15, "slope_cm-1_per_GPa": 1.3, "kinetic_energy_and_motion": "O 85%, Si 15%; stretches Si–O"}, {"frequency_cm-1": 1051, "symmetry": "Bg", "allowed_in": "Raman", "gruneisen_parameter": 0.24, "slope_cm-1_per_GPa": 2.2, "kinetic_energy_and_motion": "O 76%, Si 23%; stretches Si–O antisymmetrically"}, {"frequency_cm-1": 1086, "symmetry": "Bu", "allowed_in": "infrared", "gruneisen_parameter": 0.37, "slope_cm-1_per_GPa": 3.5, "kinetic_energy_and_motion": "O 68%, Si 31%; stretches Si–O"}], "bulk_modulus_GPa": 115, "percent_change_of_axes_for_1_percent_of_volume": {"a": 0.31, "b": 0.41, "c": 0.23}}, "structure": {"cell": {"a": 5.281, "b": 11.948, "c": 6.602, "beta": 107.19}, "sites": [["Ba", "2e", 0.2396, 0.25, 0.4758], ["Sc", "4f", 0.1518, 0.6018, 0.1777], ["Si", "2e", 0.427, 0.25, 0.0121], ["Si", "4f", 0.3028, 0.5537, 0.7104], ["O", "2e", 0.1238, 0.25, 0.8614], ["O", "2e", 0.6539, 0.25, 0.8928], ["O", "4f", 0.102, 0.5424, 0.8577], ["O", "4f", 0.1482, 0.6116, 0.4865], ["O", "4f", 0.4566, 0.0608, 0.6989], ["O", "4f", 0.4587, 0.1424, 0.1686]], "relaxed_in": "r²SCAN", "starting_structure": "a measured one from the Crystallography Open Database"}, "ground_state": {"method": "r²SCAN", "program": "dft", "energy_above_hull_meV_per_atom": 0, "magnetic_order": "none"}, "notes_on_the_results": {"notes": ["A separate calculation of its harmonic spectrum, by frozen waves, found no imaginary mode at its own wavevectors."]}, "run_times": {"this_property": ["r²SCAN relaxation in a fixed cell, 7 runs (32 atoms, 96 k-points): from 27 s (2 steps) to 55 s (6 steps) on 16 vCPUs (AMD EPYC), summing to 4.7 min.", "r²SCAN DFPT Γ-point phonons with their ground state, 3 runs (32 atoms, 24 k-points): 39 to 67 s each on 16 vCPUs (AMD EPYC), summing to 2.9 min.", "Together these used 2.0 vCPU-hours."]}}